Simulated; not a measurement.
{"what": "Decomposition of Ru(C2H5)Cp(CO)2 in the gas", "formula": "RuC9H10O2", "abbreviations": {"Cp": "cyclopentadienyl, C5H5"}, "about": "The first step by which one uncharged molecule falls into two, in the gas, which competes with atomic layer deposition. Routes of several steps, chains of radicals, reactions between molecules and those on surfaces weren't searched, and any of them can be far faster. The molecule is a precursor, a co-reactant or a possible by-product of a cycle that deposits a conductor, and may never have been made. Formulas show which atoms are joined, and no multiple bonds.", "method": {"program": "The DFT code, in Gaussian basis sets, with all electrons and scalar relativity (X2C), but for the values that are marked as in plane waves.", "search": "The learned potential OrbMol-v2 searched each species' shapes, conformers and spins. It also ranked the breaking of every bond outside a ring, and the usual eliminations, in which an atom or group moves through a ring of up to six to another that then leaves. It sought the saddles of up to six with low products. DFT followed the loss of each ligand from a metal, and what the potential found likeliest of the rest. Retro-ene steps, those that break two bonds of a ring, and most within one alkyl group weren't searched.", "structures": "The lowest few forms of each low spin, and the saddles, were relaxed in PBE0-D3(BJ), which also gave the harmonic vibrations. That used x2c-TZVPPall on C and H, and the energies' basis on other atoms.", "energies": "Single points on those structures, each with a search for lower electronic states, in x2c-TZVPPall (quadruple zeta from K on) with added diffuse functions, and with no counterpoise correction. Open shells are unrestricted, and so is a singlet where that lowers it. Each species has the spin that is lowest in ωB97M-V, which is the main method, and a saddle has the molecule's. ωB97M(2) is a double hybrid, which can fail badly for a partly filled d shell.", "CCSD(T)": "On restricted Hartree–Fock orbitals, in x2c-TZVPPall, plus MP2's change on going to x2c-QZVPPall with added diffuse functions. Hf to Hg instead have cc-pwCVTZ-PP and cc-pwCVQZ-PP, with core potentials. The valence is correlated, with any shells just under it. It isn't extrapolated to a complete basis.", "plane_waves": "Four functionals that are used on metals' surfaces are shown for comparison, and enter no rate. They are PAW single points on the same structures and spins, with 10 Å or more between periodic images, and cutoffs centred on 510 or 570 eV. RPBE has no dispersion, and optB88-vdW is close kin to rev-vdW-DF2, so their agreement shows little.", "thermal_terms": "An ideal gas of rigid rotors with unscaled harmonic vibrations, in one conformer. The entropy of modes under about 100 cm⁻¹ is damped by Grimme's formula. All the methods share these terms, and the spin–orbit shift.", "charges_and_bond_orders": "Intrinsic charges come from the DFT code's own form of intrinsic atomic orbitals, and bond orders are Wiberg–Mayer indices in similar orbitals.", "rates": "A channel with a saddle has transition-state theory's rate, with no tunnelling. One without is a rough ceiling, as no path was calculated: the equilibrium constant, times the rate at which its products would rejoin at every collision of hard spheres 5 Å across. That ceiling and kT/h cap every channel. A barrier to rejoining, a change of spin or the need to line up can make the real rate lower by powers of ten. Each is then slowed to 100 Pa of N2 by Lindemann and Hinshelwood's formula, with strong collisions and harmonic states. They're forward rates alone, and an error of 10 kJ/mol changes one 8-fold at 300 °C. The shared entropies' error can be tenfold too, and isn't in the spread."}, "check_against_measurements": "On 25 measured binding enthalpies of neutral ligands (mostly CO on transition metals, and amines and ethers on group 13), ωB97M-V is off by a mean of 13 kJ/mol (12%), and misses the marks that were set beforehand. On 30 measured transition metals' bond enthalpies (nearly all to F, Cl or methyl, and none of them to Zr or Hf), ωB97M-V is off by a mean of 18 kJ/mol (4.8%), and passes the marks that were set beforehand. A check on 9 measured activation energies (of β-hydride elimination from alkyls of B, Al and Ga, and of the decay of SiH4, Si2H6 and GeH4) missed its marks, as only 5 gave a saddle in PBE0. With ωB97M-V added for such saddles, 9 of the same cases give one, and ωB97M-V is off by a mean of 10 kJ/mol (6.3%), and most on Si2H6, whose saddle lies under its products. Its changes between like molecules are 83% off, and too few are clear for a verdict. Against 5 measured rates of silanes' and aluminium alkyls' eliminations at high pressure, the rates were off by a mean factor of 18.1 in ωB97M-V, 19.8 in PBE0-D3(BJ) and 86.0 in r²SCAN-D4. As free-energy barriers, in ωB97M-V, 8 differences between them of over 0.2 eV (0.68 on average) were 29% off, and 100% had the right sign. So ωB97M-V missed our pass mark (tenfold, with differences under 50% off and 85% right in sign). No transition metal's rate was checked, nor the slowing at low pressure.", "searched": {"starts_of_the_molecule": 50, "channels_ranked_by_the_learned_potential": 15, "saddles_sought": 1, "saddles_that_it_found": 1}, "doubts": ["Some of these results are doubtful; see the notes after them."], "channels": [{"reaction": "Ru(C2H5)Cp(CO)2 → Ru(C2H5)Cp(CO) + CO", "how": "a ligand leaves the metal", "products_less_the_molecule": {"enthalpy_at_298_K_kJ_per_mol": {"ωB97M-V": 132.7, "PBE0-D3(BJ)": 159.7, "r²SCAN-D4": 174.1, "ωB97M(2)": 143.9, "CCSD(T)": 140.3}, "agreement": "They agree on its sign, and span 41 kJ/mol, or 31% of ωB97M-V's.", "the_same_in_plane_waves": {"rev-vdW-DF2": 167.4, "r²SCAN+rVV10": 174.9, "optB88-vdW": 169.6, "RPBE": 146.0}, "spin–orbit_shift_within_those_kJ_per_mol (self-consistent two-component PBE0's)": -0.1, "PBE0-D3(BJ)_entropy_at_298_K_and_1_bar_J_per_mol_K": 150}, "ceiling_on_the_forward_rate_at_300_°C": {"log10_per_s_in_100_Pa_of_N2": {"ωB97M-V": 5.5, "PBE0-D3(BJ)": 3.3, "r²SCAN-D4": 2.0, "ωB97M(2)": 4.7, "CCSD(T)": 5.0}, "in_ωB97M-V": {"at_high_pressure": {"log10_per_s": 5.8, "Arrhenius_energy_kJ_per_mol": 133, "log10_of_the_prefactor_per_s": 17.9}, "log10_of_the_share_of_10_Pa_of_this_reactant_that_this_step_alone_would_split_at_equilibrium": -0.2}}}, {"reaction": "Ru(C2H5)Cp(CO)2 → RuCp(CO)2 + C2H5", "how": "a ligand leaves the metal", "products_less_the_molecule": {"enthalpy_at_298_K_kJ_per_mol": {"ωB97M-V": 218.4, "PBE0-D3(BJ)": 210.7, "r²SCAN-D4": 203.1, "ωB97M(2)": 237.1, "CCSD(T)": 232.6}, "agreement": "They agree on its sign, and span 34 kJ/mol, or 16% of ωB97M-V's.", "the_same_in_plane_waves": {"rev-vdW-DF2": 223.9, "r²SCAN+rVV10": 206.1, "optB88-vdW": 220.3, "RPBE": 172.4}, "spin–orbit_shift_within_those_kJ_per_mol (self-consistent two-component PBE0's)": -0.2, "PBE0-D3(BJ)_entropy_at_298_K_and_1_bar_J_per_mol_K": 197}, "ceiling_on_the_forward_rate_at_300_°C": {"log10_per_s_in_100_Pa_of_N2": {"ωB97M-V": 0.3, "PBE0-D3(BJ)": 1.0, "r²SCAN-D4": 1.7, "ωB97M(2)": -1.4, "CCSD(T)": -1.0}, "in_ωB97M-V": {"at_high_pressure": {"log10_per_s": 0.3, "Arrhenius_energy_kJ_per_mol": 217, "log10_of_the_prefactor_per_s": 20.1}, "log10_of_the_share_of_10_Pa_of_this_reactant_that_this_step_alone_would_split_at_equilibrium": -2.8}}}, {"reaction": "Ru(C2H5)Cp(CO)2 → RuHCp(CO)2 + C2H4", "how": "H moves from C to Ru, in a form in which a ligand has partly or wholly let go of the metal", "products_less_the_molecule": {"enthalpy_at_298_K_kJ_per_mol": {"ωB97M-V": 57.8, "PBE0-D3(BJ)": 72.2, "r²SCAN-D4": 69.0, "ωB97M(2)": 67.8, "CCSD(T)": 61.7}, "agreement": "They agree on its sign, and span 14 kJ/mol, or 25% of ωB97M-V's.", "the_same_in_plane_waves": {"rev-vdW-DF2": 64.2, "r²SCAN+rVV10": 72.4, "optB88-vdW": 65.0, "RPBE": 32.3}, "PBE0-D3(BJ)_entropy_at_298_K_and_1_bar_J_per_mol_K": 156}, "saddle": {"notes": "It's the lowest of 24 tries with the learned potential, refined in PBE0-D3(BJ). Only the potential's own saddle, which lies close by, was followed downhill to both sides. At the saddle these bonds of the molecule are already open: Ru–C (3.07 Å), Ru–C (3.10 Å). So it may join an isomer of the molecule to a complex of the products. The opening's own barrier wasn't calculated, which makes the rate a ceiling for this route, and another molecule's saddle may be of another kind.", "over_the_molecule": {"enthalpy_at_298_K_kJ_per_mol": {"ωB97M-V": 199.0, "PBE0-D3(BJ)": 199.5, "r²SCAN-D4": 194.1, "ωB97M(2)": 202.2, "CCSD(T)": 197.9}, "agreement": "They agree on its sign, and span 8 kJ/mol, or 4% of ωB97M-V's.", "the_same_in_plane_waves": {"rev-vdW-DF2": 184.0, "r²SCAN+rVV10": 195.1, "optB88-vdW": 182.1, "RPBE": 186.6}, "spin–orbit_shift_within_those_kJ_per_mol (self-consistent two-component PBE0's)": -0.1, "PBE0-D3(BJ)_entropy_at_298_K_and_1_bar_J_per_mol_K": 2}, "in_PBE0-D3(BJ)": {"imaginary_wavenumber_cm⁻¹": 497, "breaking": [{"bond": "C–H", "length_Å": 1.73, "PBE0_order": 0.3}, {"bond": "Ru–C", "length_Å": 2.153, "PBE0_order": 0.53}], "forming": [{"bond": "Ru–H", "length_Å": 1.635, "PBE0_order": 0.46}], "atoms_Å": "Ru 0.000 0.000 0.000; C 2.032 0.541 -0.466; H 2.625 0.422 0.432; H 2.124 1.502 -0.954; C 1.726 -0.601 -1.236; H 2.104 -1.568 -0.923; H 1.611 -0.501 -2.308; H 0.075 -1.118 -1.191; C -0.719 -1.903 0.910; H -0.725 -2.647 0.131; C 0.343 -1.610 1.794; H 1.294 -2.124 1.810; C -0.235 -0.900 2.929; H 0.312 -0.601 3.812; C -1.527 -0.598 2.637; H -2.200 0.004 3.229; C -1.810 -1.091 1.299; H -2.783 -1.099 0.829; C -0.113 1.459 1.294; O -0.141 2.380 1.956; C -0.750 1.048 -1.322; O -1.245 1.670 -2.147"}}, "ceiling_on_the_forward_rate_at_300_°C": {"log10_per_s_in_100_Pa_of_N2": {"ωB97M-V": -5.0, "PBE0-D3(BJ)": -5.0, "r²SCAN-D4": -4.5, "ωB97M(2)": -5.3, "CCSD(T)": -4.9}, "in_ωB97M-V": {"at_high_pressure": {"log10_per_s": -5.0, "Arrhenius_energy_kJ_per_mol": 204, "log10_of_the_prefactor_per_s": 13.6}, "log10_of_the_share_of_10_Pa_of_this_reactant_that_this_step_alone_would_split_at_equilibrium": 0.0}}}, {"reaction": "Ru(C2H5)Cp(CO)2 → Ru(C2H5)(CO)2 + Cp", "how": "a ligand leaves the metal", "products_less_the_molecule": {"enthalpy_at_298_K_kJ_per_mol": {"ωB97M-V": 369.3, "PBE0-D3(BJ)": 358.9, "r²SCAN-D4": 356.6, "ωB97M(2)": 415.6, "CCSD(T)": 398.1}, "agreement": "They agree on its sign, and span 59 kJ/mol, or 16% of ωB97M-V's.", "the_same_in_plane_waves": {"rev-vdW-DF2": 377.2, "r²SCAN+rVV10": 364.7, "optB88-vdW": 367.1, "RPBE": 300.8}, "spin–orbit_shift_within_those_kJ_per_mol (self-consistent two-component PBE0's)": -0.6, "PBE0-D3(BJ)_entropy_at_298_K_and_1_bar_J_per_mol_K": 209}, "ceiling_on_the_forward_rate_at_300_°C": {"log10_per_s_in_100_Pa_of_N2": {"ωB97M-V": -13.0, "PBE0-D3(BJ)": -12.0, "r²SCAN-D4": -11.8, "ωB97M(2)": -17.2, "CCSD(T)": -15.6}, "in_ωB97M-V": {"at_high_pressure": {"log10_per_s": -13.0, "Arrhenius_energy_kJ_per_mol": 368, "log10_of_the_prefactor_per_s": 20.5}, "log10_of_the_share_of_10_Pa_of_this_reactant_that_this_step_alone_would_split_at_equilibrium": -9.3}}}], "these_channels_together": {"conditions": "10 Pa of the vapour in 100 Pa of N2. In ωB97M-V at 300 °C the fastest is Ru(C2H5)Cp(CO)2 → Ru(C2H5)Cp(CO) + CO, which has only a ceiling. It's for single molecules, with no oligomer counted.", "fastest_of_them_at_300_°C": "the same in every method", "log10_of_the_ceiling_on_the_forward_rate_per_s": {"100 °C": {"ωB97M-V": -0.7, "PBE0-D3(BJ)": -4.5, "r²SCAN-D4": -6.5, "ωB97M(2)": -2.3, "CCSD(T)": -1.8}, "200 °C": {"ωB97M-V": 3.2, "PBE0-D3(BJ)": 0.2, "r²SCAN-D4": -1.3, "ωB97M(2)": 2.0, "CCSD(T)": 2.4}, "300 °C": {"ωB97M-V": 5.5, "PBE0-D3(BJ)": 3.3, "r²SCAN-D4": 2.2, "ωB97M(2)": 4.7, "CCSD(T)": 5.0}, "400 °C": {"ωB97M-V": 6.3, "PBE0-D3(BJ)": 5.4, "r²SCAN-D4": 4.6, "ωB97M(2)": 6.1, "CCSD(T)": 6.2}}, "spread_across_methods_in_powers_of_ten": {"100 °C": 5.8, "200 °C": 4.5, "300 °C": 3.3, "400 °C": 1.7}, "°C_at_which_the_ceiling_on_the_forward_rate_reaches_0.01_per_s": {"ωB97M-V": 75, "PBE0-D3(BJ)": 145, "r²SCAN-D4": 185, "ωB97M(2)": 105, "CCSD(T)": 95}, "°C_at_which_Ru(C2H5)Cp(CO)2 → Ru(C2H5)Cp(CO) + CO_alone_would_split_1%_of_10_Pa_of_its_reactant_at_equilibrium": {"ωB97M-V": 160, "PBE0-D3(BJ)": 250, "r²SCAN-D4": 295, "ωB97M(2)": 195, "CCSD(T)": 185}}, "species": [{"species": "Ru(C2H5)Cp(CO)2", "spin_in_ωB97M-V": "singlet", "spins_relaxed_in_DFT": ["singlet"], "in_PBE0-D3(BJ)": {"ligands": [{"ligand": "C2H5", "count": 1, "distances_Å": {"Ru–C": [2.145]}, "summed_bond_order": 0.69, "intrinsic_charge_e": -0.2}, {"ligand": "Cp", "count": 1, "distances_Å": {"Ru–C": [2.261, 2.268, 2.27, 2.272, 2.277]}, "summed_bond_order": 1.09, "intrinsic_charge_e": -0.31}, {"ligand": "CO", "count": 2, "distances_Å": {"Ru–C": [1.852]}, "summed_bond_order": 1.09, "intrinsic_charge_e": -0.06}], "centre's_charge_e": {"intrinsic": 0.64, "Bader": 0.78}, "dipole_moment_D": 3.16, "highest_filled_level_eV": -6.56, "orbital_gap_eV": 5.86, "zero_point_energy_kJ_per_mol": 441.0, "entropy_at_298_K_J_per_mol_K": 464, "atoms_Å": "Ru 0.000 0.000 0.000; C 1.931 -0.022 -0.934; H 2.654 -0.017 -0.115; H 2.095 0.897 -1.498; C 2.156 -1.219 -1.839; H 2.049 -2.167 -1.307; H 3.165 -1.203 -2.267; H 1.451 -1.237 -2.673; C -1.200 -0.613 1.836; H -1.842 0.071 2.367; C -1.577 -1.442 0.761; H -2.560 -1.502 0.322; C -0.431 -2.192 0.350; H -0.401 -2.930 -0.435; C 0.645 -1.822 1.194; H 1.655 -2.197 1.130; C 0.187 -0.841 2.101; H 0.772 -0.369 2.873; C 0.285 1.807 0.292; O 0.463 2.920 0.488; C -0.672 0.385 -1.679; O -1.090 0.613 -2.721"}}, {"species": "Ru(C2H5)Cp(CO)", "spin_in_ωB97M-V": "singlet", "spins_relaxed_in_DFT": ["singlet"], "in_PBE0-D3(BJ)": {"ligands": [{"ligand": "C2H5", "count": 1, "distances_Å": {"Ru–C": [2.093, 2.248]}, "summed_bond_order": 0.9, "intrinsic_charge_e": -0.13}, {"ligand": "Cp", "count": 1, "distances_Å": {"Ru–C": [2.196, 2.222, 2.232, 2.238, 2.244]}, "summed_bond_order": 1.35, "intrinsic_charge_e": -0.3}, {"ligand": "CO", "count": 1, "distances_Å": {"Ru–C": [1.846]}, "summed_bond_order": 1.18, "intrinsic_charge_e": -0.14}], "agostic_metal–H_contacts_Å": [1.73], "centre's_charge_e": {"intrinsic": 0.57, "Bader": 0.66}, "atoms_Å": "Ru 0.000 0.000 0.000; C -0.621 1.188 -1.606; H -0.884 2.221 -1.413; H -1.351 0.683 -2.232; C 0.787 0.907 -1.900; H 0.982 0.224 -2.724; H 1.447 1.772 -1.943; H 1.399 0.334 -0.960; C -1.329 -1.068 1.384; H -1.943 -0.565 2.113; C -1.716 -1.410 0.063; H -2.666 -1.182 -0.393; C -0.627 -2.075 -0.556; H -0.611 -2.468 -1.561; C 0.434 -2.165 0.399; H 1.394 -2.628 0.238; C 0.000 -1.561 1.596; H 0.569 -1.472 2.507; C 0.360 1.507 1.004; O 0.555 2.419 1.677"}}, {"species": "CO", "spin_in_ωB97M-V": "singlet", "in_PBE0-D3(BJ)": {"bond_lengths_Å": {"C–O": [1.12]}, "atoms_Å": "C 0.000 0.000 0.000; O -1.112 0.001 -0.160"}}, {"species": "RuCp(CO)2", "spin_in_ωB97M-V": "doublet", "spins_relaxed_in_DFT": ["doublet"], "in_PBE0-D3(BJ)": {"ligands": [{"ligand": "Cp", "count": 1, "distances_Å": {"Ru–C": [2.25, 2.25, 2.255, 2.255, 2.285]}, "summed_bond_order": 1.26, "intrinsic_charge_e": -0.31}, {"ligand": "CO", "count": 2, "distances_Å": {"Ru–C": [1.868]}, "summed_bond_order": 1.11, "intrinsic_charge_e": -0.11}], "centre's_charge_e": {"intrinsic": 0.53, "Bader": 0.66}, "atoms_Å": "Ru 0.000 0.000 0.000; C -0.504 1.560 1.548; H -1.193 2.372 1.374; C 0.906 1.590 1.308; H 1.463 2.421 0.906; C 1.440 0.342 1.695; H 2.476 0.050 1.640; C 0.363 -0.468 2.176; H 0.449 -1.471 2.563; C -0.824 0.301 2.110; H -1.810 -0.032 2.396; C 0.800 -1.434 -0.891; O 1.350 -2.294 -1.409; C -0.205 0.914 -1.616; O -0.282 1.517 -2.586"}}, {"species": "C2H5", "spin_in_ωB97M-V": "doublet", "in_PBE0-D3(BJ)": {"bond_lengths_Å": {"C–H": [1.08, 1.09, 1.1], "C–C": [1.48]}, "atoms_Å": "C 0.000 0.000 0.000; H -0.534 0.409 0.847; H -0.582 -0.301 -0.861; C 1.445 -0.302 0.085; H 1.968 0.394 0.744; H 1.925 -0.270 -0.895; H 1.629 -1.309 0.488"}}, {"species": "Ru(C2H5)(CO)2", "spin_in_ωB97M-V": "doublet", "spins_relaxed_in_DFT": ["doublet"], "in_PBE0-D3(BJ)": {"ligands": [{"ligand": "C2H5", "count": 1, "distances_Å": {"Ru–C": [2.095, 2.34]}, "summed_bond_order": 0.69, "intrinsic_charge_e": -0.28}, {"ligand": "CO", "count": 1, "distances_Å": {"Ru–C": [1.916]}, "summed_bond_order": 0.97, "intrinsic_charge_e": -0.14}, {"ligand": "CO", "count": 1, "distances_Å": {"Ru–C": [1.858]}, "summed_bond_order": 1.13, "intrinsic_charge_e": -0.06}], "agostic_metal–H_contacts_Å": [1.869], "centre's_charge_e": {"intrinsic": 0.48, "Bader": 0.68}, "atoms_Å": "Ru 0.000 0.000 0.000; C 2.013 -0.575 0.073; H 2.692 -0.002 -0.554; H 2.421 -0.729 1.068; C 1.416 -1.775 -0.565; H 1.733 -1.968 -1.589; H 0.238 -1.704 -0.730; H 1.465 -2.691 0.023; C -1.894 0.065 -0.284; O -3.023 0.106 -0.457; C 0.078 1.689 0.771; O 0.134 2.728 1.246"}}, {"species": "Cp", "spin_in_ωB97M-V": "doublet", "in_PBE0-D3(BJ)": {"bond_lengths_Å": {"C–H": [1.08], "C–C": [1.36, 1.37, 1.42, 1.44, 1.47]}, "atoms_Å": "C 0.000 0.000 0.000; H 0.212 0.166 -1.048; C 0.111 0.969 1.029; H 0.420 1.994 0.902; C -0.247 0.355 2.200; H -0.275 0.806 3.182; C -0.596 -1.044 1.906; H -0.916 -1.769 2.640; C -0.442 -1.245 0.572; H -0.614 -2.160 0.027"}}, {"species": "RuHCp(CO)2", "spin_in_ωB97M-V": "singlet", "spins_relaxed_in_DFT": ["singlet"], "in_PBE0-D3(BJ)": {"ligands": [{"ligand": "Cp", "count": 1, "distances_Å": {"Ru–C": [2.256, 2.256, 2.26, 2.272, 2.273]}, "summed_bond_order": 1.08, "intrinsic_charge_e": -0.3}, {"ligand": "CO", "count": 2, "distances_Å": {"Ru–C": [1.856]}, "summed_bond_order": 1.08, "intrinsic_charge_e": -0.07}, {"ligand": "H", "count": 1, "distances_Å": {"Ru–H": [1.588]}, "summed_bond_order": 0.69, "intrinsic_charge_e": -0.11}], "centre's_charge_e": {"intrinsic": 0.55, "Bader": 0.7}, "atoms_Å": "Ru 0.000 0.000 0.000; C 2.159 -0.344 -0.571; H 2.478 -1.260 -1.041; C 1.699 0.816 -1.240; H 1.636 0.949 -2.308; C 1.373 1.794 -0.249; H 1.007 2.790 -0.440; C 1.618 1.228 1.018; H 1.472 1.714 1.970; C 2.098 -0.105 0.824; H 2.393 -0.794 1.599; C -1.515 0.498 -0.950; O -2.439 0.807 -1.549; C -1.065 -0.535 1.423; O -1.706 -0.873 2.308; H -0.337 -1.445 -0.566"}}, {"species": "C2H4", "spin_in_ωB97M-V": "singlet", "in_PBE0-D3(BJ)": {"bond_lengths_Å": {"C–H": [1.08], "C–C": [1.32]}, "atoms_Å": "C 0.000 0.000 0.000; H 0.339 -0.491 0.905; H 0.673 0.726 -0.442; C -1.177 -0.274 -0.539; H -1.516 0.216 -1.444; H -1.849 -1.000 -0.097"}}], "relaxed_again_in_plane_waves": {"method": "From the same search, relaxed in rev-vdW-DF2 with the spin held, and with vibrations by finite differences. Its entropy is harmonic, at 1 bar, with softer modes raised to 50 cm⁻¹.", "species": [{"species": "Ru(C2H5)Cp(CO)2", "in_rev-vdW-DF2": {"spin": "singlet", "entropy_at_298_K_J_per_mol_K": 478, "wavenumbers_cm⁻¹_(imaginary_as_negative)": "42 74 87 89 101 111 153 250 251 296 314 350 458 479 505 516 535 573 585 595 610 696 785 798 804 818 826 885 892 928 950 987 1002 1013 1045 1049 1106 1167 1223 1246 1344 1346 1359 1408 1421 1432 1440 1445 1947 2000 2910 2943 2972 2988 3010 3141 3142 3154 3155 3165"}}]}, "notes_on_the_results": {"doubts": ["In Ru(C2H5)Cp(CO) a C–H bond fills the empty site, and has to be displaced for the products to rejoin, so the ceiling may be far too high.", "ωB97M-V's energy of Ru(C2H5)Cp(CO)2 → Ru(C2H5)(CO)2 + Cp is 29 kJ/mol below CCSD(T)'s 419 (both electronic), so the main value is unsure.", "The energy of Ru(C2H5)Cp(CO)2 → Ru(C2H5)(CO)2 + Cp by ωB97M(2) lies 46 kJ/mol outside the other functionals' 377 to 390 (all electronic). Either side may be wrong."]}, "run_times": ["search over shapes, conformers and spins, with the learned potential OrbMol-v2, 9 runs (2 to 22 atoms): 9 to 179 s each on 4 vCPUs (AMD EPYC, Intel Xeon).", "rev-vdW-DF2 relaxations and vibrations in plane waves, in the DFT code (22 atoms): 1,308 s on 16 vCPUs (AMD EPYC).", "single points in four functionals in plane waves, in the DFT code, 3 runs (22 atoms): 81 to 91 s each on 16 vCPUs (AMD EPYC).", "PBE0-D3(BJ) relaxations and vibrations, in the DFT code (22 atoms): 266 s on 16 vCPUs (AMD EPYC).", "single points in four functionals, with PBE0's charges and bond orders, in the DFT code, 2 runs (22 atoms): 130 to 141 s each on 16 vCPUs (AMD EPYC).", "survey of the ways to fall apart, with the learned potential OrbMol-v2 (22 atoms): 158 s on 4 vCPUs (AMD EPYC).", "PBE0 single points without and with spin–orbit coupling, in the DFT code, 5 runs (15 to 22 atoms): 13 to 107 s each on 8 vCPUs (AMD EPYC).", "CCSD(T) in a triple-zeta basis, and MP2 in a quadruple-zeta one, in the DFT code, 3 runs (15 to 22 atoms): 33 to 54 s each on one H200.", "PBE0-D3(BJ) relaxations and vibrations, in the DFT code, 4 runs (12 to 20 atoms): 153 to 336 s each on 8 vCPUs (AMD EPYC).", "single points in four functionals, with PBE0's charges and bond orders, in the DFT code, 4 runs (12 to 20 atoms): 109 to 312 s each on 8 vCPUs (AMD EPYC).", "CCSD(T) in a triple-zeta basis, and MP2 in a quadruple-zeta one, in the DFT code (20 atoms): 483 s on 32 vCPUs (AMD EPYC).", "single points in four functionals in plane waves, in the DFT code, 8 runs (2 to 20 atoms): 57 to 133 s each on 8 vCPUs (AMD EPYC).", "PBE0-D3(BJ) relaxations and vibrations, in the DFT code, 4 runs (2 to 10 atoms): 9 to 33 s each on 4 vCPUs (AMD EPYC).", "single points in four functionals, with PBE0's charges and bond orders, in the DFT code, 4 runs (2 to 10 atoms): 7 to 36 s each on 4 vCPUs (AMD EPYC).", "PBE0 single points without and with spin–orbit coupling, in the DFT code, 5 runs (2 to 12 atoms): 3 to 55 s each on 4 vCPUs (AMD EPYC).", "CCSD(T) in a triple-zeta basis, and MP2 in a quadruple-zeta one, in the DFT code, 3 runs (2 to 7 atoms): 4 to 9 s each on 4 vCPUs (AMD EPYC).", "CCSD(T) in a triple-zeta basis, and MP2 in a quadruple-zeta one, in the DFT code, 2 runs (12 to 16 atoms): 446 to 641 s each on 16 vCPUs (AMD EPYC).", "CCSD(T) in a triple-zeta basis, and MP2 in a quadruple-zeta one, in the DFT code (10 atoms): 84 s on 8 vCPUs (AMD EPYC).", "search for a saddle point, with the learned potential OrbMol-v2 (22 atoms): 451 s on 4 vCPUs (AMD EPYC).", "PBE0-D3(BJ) saddle search and vibrations, in the DFT code (22 atoms): 93 s on 16 vCPUs (AMD EPYC)."]}